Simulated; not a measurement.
{"formula": "RbGeVBr6", "space_group": "P312", "property": "magnetic ordering temperature, exchange couplings and magnons", "method": {"name": "r²SCAN+U+rVV10 (U = 1 eV on V) fit to collinear orders' energies, with a classical Monte Carlo", "program": "The DFT code and UppASD 6.0.2", "known_error": "On oxides and fluorides with a U it was mostly too low, and came within a quarter of the measured ordering temperature for 7 of 9 in our first test but only 1 of 11 in a second, where it gave 0.1 to 2 times the measured one, and it was far too high for a ferromagnetic iodide."}, "notes": ["These values belong to the calculated collinear order, which may well not be the real one, and another order would have others.", "The couplings are from the energies of collinear orders, with the relaxed crystal held. 10 runs were made, in cells of up to 36 atoms. The k-meshes have 16 to 48 points.", "The Curie–Weiss temperature is much rougher than an ordering temperature, and can have the wrong sign where couplings compete.", "A coupling's neighbours are the number of such pairs that an atom of its first site has, on average.", "With the same couplings, quantum spins S would have mean-field and Curie–Weiss temperatures (S + 1)/S times as large as these classical ones.", "With a U the couplings and magnons may still be too strong. Classical spins order too low, which can hide that in the temperature.", "The remaining notes are on the crystal's structure and ground state.", "In our tests on five chlorides and bromides, the gap in r²SCAN with a U was up to 1.5 eV too narrow.", "r²SCAN+U+rVV10 can choose the wrong magnetic order, or give one to a crystal that really has none."], "caution": "Some of these results are doubtful; see the notes after them.", "values": {"curie_temperature_K": 12, "mean_field_temperature_K": 25, "curie_weiss_temperature_K": 25, "model_keeps_the_order": true, "magnon_bandwidth_meV": 9.8, "mean_spins_with_what_they_induce_μB": {"V": 2.0}, "chief_couplings": [{"pair": "V–V", "distance_Å": 6.91, "neighbours": 6, "J_meV": 1.09}]}, "structure": {"cell": {"a": 6.908, "c": 7.431}, "sites": [["Rb", "1a", 0, 0, 0], ["Ge", "1d", "1/3", "2/3", 0.5], ["V", "1f", "2/3", "1/3", 0.5], ["Br", "6l", 0.3757, 0.0233, 0.2993]], "relaxed_in": "r²SCAN+U+rVV10 (U = 1 eV on V)", "starting_structure": "a calculated one from the Alexandria database"}, "ground_state": {"method": "r²SCAN+U+rVV10", "program": "dft", "energy_above_hull_meV_per_atom": 75, "magnetic_order": "ferromagnetic", "kind_of_order_is_decided_in_this_method": false}, "notes_on_the_results": {"notes": ["They are fitted to E = −Σ J e·e over pairs of unit vectors, so a positive J favours parallel spins. There are 2 couplings, out to 7.4 Å, which take in those of longer bonds. Of the couplings, 1 is too small to tell from none, and taken as none. The fit misses the energies by 0.02 meV per spin, where those energies span 4.4 meV per spin.", "All of one atom's couplings add up to: V +6.55 meV.", "In the model this order is stable against every small turn, so no spiral, canting or other order lies lower.", "In one direction its order has next to no stiffness, since its layers or chains are hardly coupled or since couplings cancel, and a lone layer or chain of such spins never quite orders. So the Monte Carlo's figure is only an estimate: the temperature at which the order spreads across the finite sample that was simulated, or across one of its layers. Whether and where the real crystal orders would depend on its anisotropy and on quantum fluctuations, which are left out.", "The magnons are from linear spin-wave theory without anisotropy, and some spins twist almost freely, at least in one direction, so no stiffness is given for the long waves.", "The remaining notes are on the crystal's structure and ground state.", "The magnetic order is undecided, since the lowest states are too close to rank with confidence."]}, "run_times": {"this_property": ["r²SCAN+U+rVV10 single point, 10 runs (spin-polarised): from 19 s (18 atoms, 48 k-points) to 76 s (18 atoms, 36 k-points) on 16 vCPUs (Intel Xeon), summing to 7.0 min.", "UppASD, classical Heisenberg Monte Carlo temperature scan with the model's ground state and spin waves (1 spin and 3 couplings per cell, supercells of some thousands of spins): 26 s on 16 vCPUs (AMD EPYC).", "Together these used 2.0 vCPU-hours."]}}